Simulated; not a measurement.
{"formula": "YAu2", "space_group": "Cmcm", "property": "orbital make-up of the electronic states", "method": {"name": "r²SCAN, with Löwdin's projections of the states", "program": "our DFT code", "known_error": "In our tests on 61 crystals, our DFT code and VASP agreed within 0.05 eV on a centre and 1 point on a share nine times in ten, but another choice of orbitals often changes a share by 10 to 60% of itself, and typically moves a centre by 0.1 eV, or by 0.3 for an early metal's d and 0.7 for a metal's p."}, "notes": ["Our DFT code projects the states on free atoms' orbitals, made orthogonal by Löwdin's method, and our own script averages over energy, so counts and shares are approximate.", "A shell's centre is the mean energy of the middle 80% of its filled states, over all its element's atoms, and its marks are the means around their 10% and 90% points. Its count includes its share of the bonds, so a formally empty shell has one too.", "Energies are from the Fermi level, and states are counted down to −12 eV, or −17 for Y 4d. A shell may have gaps between its marks, so its centre is a mean and needn't be a level. Weight in a distant band can pull a mark far out, and the centre too.", "Densities of states are of both spins, and are converged to about 5%, except beside narrow peaks and in dips. Those at the Fermi level are averaged over about 0.1 eV, so beside a steep edge they take in its tail.", "The rest of the states lies in shells that aren't named, such as most elements' outer s, or in no orbital, as between the atoms. Most metals' empty p shells aren't projected on, so their neighbours' counts and shares take in part of that weight.", "The d shell of Y is wide enough to take in part of the neighbours' states, so its weight in the filled states and at the Fermi level can be too high.", "These states are calculated without spin–orbit coupling, which would split Au 5d."], "caution": "The crystal's structure or ground state is in some doubt; see the notes after the results.", "structure": {"cell": {"a": 4.557, "b": 9.529, "c": 5.874}, "sites": [["Y", "4c", 0, 0.3091, 0.25], ["Au", "4a", 0, 0, 0], ["Au", "4c", 0, 0.6206, 0.25]], "relaxed_in": "r²SCAN", "starting_structure": "a calculated one from the Alexandria database"}, "values": {"filled_shells": {"Y 4d": {"electrons_per_atom": 2.1, "centre_eV": -2.95, "lower_mark_eV": -6.2, "upper_mark_eV": -0.2}, "Au 5d": {"electrons_per_atom": 9.6, "centre_eV": -4.89, "lower_mark_eV": -6.2, "upper_mark_eV": -3.5}}, "states_at_the_fermi_level_per_eV_per_atom": 0.51, "mean_states_per_eV_per_atom_in_ranges_from_the_fermi_level": {"−1.5 to 0 eV": 0.4, "−0.3 to 0 eV": 0.54, "0 to 0.3 eV": 0.5, "0 to 1.5 eV": 0.58}, "shares_at_the_fermi_level_percent": {"Y 4d": 57, "Au 5d": 8, "the rest": 35}, "states_at_the_fermi_level_per_eV_per_atom_of_its_element": {"Y 4d": 0.88, "Au 5d": 0.061}}, "ground_state": {"method": "r²SCAN", "program": "our DFT code", "energy_above_hull_meV_per_atom": 77, "magnetic_order": "none"}, "notes_on_the_results": {"notes": ["Within 1.5 eV of the Fermi level the density of states, per eV and atom and averaged over about 0.1 eV, is highest (0.80) at +1.05 eV. Within 1.5 eV of the Fermi level it is lowest (0.31) at the lower end of that range.", "The remaining notes are on the crystal's structure and ground state.", "The crystal lies 77 meV per atom above another structure of this formula, one from the Materials Project in space group I4/mmm."]}, "run_times": {"this_property": ["Our DFT code, r²SCAN single point with density of states (6 atoms, 486 k-points, 2,816-point k-mesh for the density of states): 27 s on 16 vCPUs (Intel Xeon)."]}}